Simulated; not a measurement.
{"fragment": "SiHOC(CF3)(CHC(CF3)(O))", "formula": "SiC5H2O2F6", "face": "Rh(100)", "about": "Part of a network of reactions for the thermal atomic layer deposition of Rh on itself. The slab was cut from the crystal at rev-vdW-DF2's lattice (a = 3.811 Å), and is 7.6 Å thick, with its lowest 60% of atoms held. In rev-vdW-DF2 its surface energy is 14% above that of the lowest face that was tried, (111). In rev-vdW-DF2's tests of this slab with Cl, CO and an adatom, a finer k-mesh than the energies' moved an energy of adsorption by up to 0.01 eV (0.6%), a wider cell (where the site was the same) by 0.007 eV (0.4%), and more held layers by 0.02 eV (1.1%), where the percentages are of those energies' mean size.", "method": "Plane-wave PAW DFT. rev-vdW-DF2 made the structures and vibrations, from starts that learned potentials proposed, and r²SCAN+rVV10, optB88-vdW and RPBE are single points on those structures. optB88-vdW is close kin to rev-vdW-DF2, so their agreement shows little, and RPBE has no dispersion, so it binds large fragments too weakly. A star marks what is adsorbed. Each fragment is alone in its cell on a clean face, where a film that grows is crowded and rough. Energies are electronic, with no zero-point energy unless they say so. The slab is Rh125, with its lowest 75 atoms held, in a cell of 1.82 nm² by 25 Å, with a dipole correction. Its k-mesh is 2×2 shifted for structures and 3×3 shifted for energies, which are extrapolated from a Gaussian smearing of 0.2 eV. Each energy had a search for lower electronic states. rev-vdW-DF2's also tested for a magnet, and the other methods have spin only where it found one. Free molecules and solids were relaxed in rev-vdW-DF2 too, in cells and meshes of their own, and each method has one cutoff for them and the slab. Atoms count as bonded within 1.22 times the sum of their covalent radii plus 0.1 Å, and hollows of different stacking aren't told apart. Wavenumbers are with the slab held still, so by the reduced mass the stretch of a bond to one of its atoms is too low, by up to about half where that atom is much the lighter.", "search": "The learned potential PET-MAD relaxed 112 starts, which were made by docking it at random sites. It then tried 96 changes to the lowest. Another learned potential relaxed 144 more starts. DFT relaxed 4 of the proposed structures.", "known_errors": ["Against 9 binding energies of H, O and small molecules on Ru, Rh and Ir, derived from measurements, the mean absolute error was 0.33 eV (29% of the mean size) in rev-vdW-DF2, 0.49 (43%) in r²SCAN+rVV10, 0.33 (29%) in optB88-vdW and 0.29 (25%) in RPBE. In rev-vdW-DF2, all of them were too strong. RPBE's error is mostly that of NH₃ and two alkanes, which it binds too weakly or not at all. In rev-vdW-DF2, 7 differences between them of over 0.2 eV (0.61 on average) were 25% off, and 100% had the right sign. So rev-vdW-DF2 missed our pass mark (0.2 eV and 25%, with differences under 50% off and 85% right in sign). Trends between faces are barely tested. No measured case had a halogen, a precursor or a large ligand, or was on Mo or a compound.", "A random 75 early fragments were searched again, about three times as hard and from another seed. In rev-vdW-DF2 that found a state over 0.1 eV lower (3% of a mean formation energy) in 6 of them, by at most 0.8 eV. The larger ones among them had had about 50 to 65 starts on PET-MAD, where later ones have 112."], "first_starts_that_became_something_else_on_PET-MAD": {"cyclo[C(CF3)(CHC(CF3)(O))OSi]* + H*": 31, "SiOC(CF3)(CHC(CF3)(O))* + H*": 27, "hfac* + SiH*": 4, "SiHOC(CF2)(CHC(CF3)(O))* + F*": 1, "others": 11}, "formation_energy_eV": {"reaction": "2 H2O(g) + 5 CH4(g) + SiH4(g) + 6 HF(g) → SiHOC(CF3)(CHC(CF3)(O))* + 16 H2(g)", "rev-vdW-DF2": 5.77, "r²SCAN+rVV10": 5.77, "optB88-vdW": 5.58, "RPBE": 9.75, "range": "4.17 eV, 62% of their mean size (0.19 eV without RPBE)", "signs": "agree"}, "in_rev-vdW-DF2": {"bonded": "O to 2 Rh; C to 1 Rh (×3); Si to 4 Rh", "bonds_to_the_slab_Å": {"O1–Rh(s)": [2.11, 2.17], "C2–Rh(s)": [2.17], "C3–Rh(s)": [2.14], "C5–Rh(s)": [2.1], "Si7–Rh(s)": [2.41, 2.46, 2.47, 2.65]}, "own_bonds_Å": {"O1–C2": 1.33, "C2–C3": 1.47, "C3–C5": 1.49, "C5–O6": 1.41, "O6–Si7": 1.7, "Si7–H8": 1.51, "C5–C9": 1.54, "C9–F10": 1.35, "C9–F11": 1.35, "C9–F12": 1.37, "C2–C13": 1.54, "C13–F14": 1.36, "C13–F15": 1.35, "C13–F16": 1.36}, "bader_charge_e": -0.28, "bader_charges_e": {"O1": -0.97, "C2": 0.58, "C3": -0.09, "C5": 0.44, "O6": -1.25, "Si7": 1.82, "C9": 1.73, "F10": -0.64, "F11": -0.61, "F12": -0.65, "C13": 1.76, "F14": -0.64, "F15": -0.64, "F16": -0.61}, "work_function_eV": {"clean": 5.37, "with_it": 5.62}, "d_band_centre_of_the_bonded_atoms_when_clean_eV": -1.69, "largest_move_of_a_slab_atom_Å": 0.17, "wavenumbers_cm-1": "39 49 55 58 71 84 114 133 166 184 195 221 229 247 293 309 338 355 401 440 449 462 472 511 539 557 589 634 654 694 709 763 790 820 895 957 997 1053 1071 1088 1101 1127 1168 1202 1272 1342 2021 2988", "poses_and_their_eV_above_it_on_the_structures_mesh": [["O to 2 Rh; C to 1 Rh (×3); Si to 4 Rh", 0.0], ["O to 2 Rh; C to 1 Rh (×3); Si to 2 Rh", 0.05], ["O to 1 Rh; C to 1 Rh (×2); C to 2 Rh; Si to 2 Rh", 0.1]], "structure_Å": "O1 0.00 0.00 1.70; C2 -0.87 -0.95 2.06; C3 -0.59 -2.39 2.03; H4 -1.33 -2.97 2.60; C5 0.81 -2.88 2.15; O6 1.75 -2.02 2.75; Si7 2.94 -1.45 1.68; H8 3.81 -0.79 2.72; C9 0.88 -4.18 2.97; F10 2.09 -4.78 2.90; F11 0.64 -3.91 4.27; F12 -0.05 -5.10 2.59; C13 -1.84 -0.49 3.16; F14 -2.98 -1.22 3.15; F15 -2.17 0.81 3.05; F16 -1.26 -0.66 4.37; Rh(s) -1.39 -0.13 0.11; Rh(s) 1.50 -0.15 0.14; Rh(s) -1.28 -2.83 0.05; Rh(s) 1.37 -2.91 0.12; Rh(s) 4.09 -2.82 0.06; Rh(s) 4.15 -0.12 0.00"}, "doubts": ["Some of these results are doubtful; see the notes after them."], "notes_on_the_results": {"doubts": ["In DFT 1 of its 4 starts didn't stay whole, and the lowest of those became cyclo[C(CF3)(CHC(CF3)(O))OSi]* + H*, so this minimum may be a high and short-lived one, whose energy is no guide to how strongly the face binds it."]}, "run_times": ["a search for a fragment's poses with the learned potential PET-MAD (141 atoms): 1,895 s on 16 vCPUs (Intel Xeon).", "relaxations with a learned potential, and not DFT (141 atoms): 42 s on one shared H100.", "rev-vdW-DF2 relaxation of a slab, 5 runs (125 to 141 atoms): 209 to 548 s each on 16 vCPUs (AMD EPYC, Intel Xeon).", "a run of the DFT code that needed more memory, 3 runs (125 to 141 atoms): 495 to 912 s each on 16 vCPUs (Intel Xeon).", "rev-vdW-DF2 single point on a slab, with a search for lower electronic states, 3 runs (125 to 141 atoms): 417 to 1,073 s each on 32 vCPUs (AMD EPYC, Intel Xeon).", "r²SCAN+rVV10 single point on a slab, with a search for lower electronic states, 2 runs (125 to 141 atoms): 561 to 606 s each on 16 vCPUs (Intel Xeon).", "optB88-vdW single point on a slab, with a search for lower electronic states, 2 runs (125 to 141 atoms): 151 to 192 s each on 16 vCPUs (AMD EPYC).", "RPBE single point on a slab, with a search for lower electronic states, 2 runs (125 to 141 atoms): 285 to 423 s each on 16 vCPUs (Intel Xeon).", "rev-vdW-DF2 single point on a slab, with a search for lower electronic states (125 atoms): 210 s on 16 vCPUs (Intel Xeon).", "rev-vdW-DF2 force constants of an adsorbate by finite differences in the DFT code, 3 runs (141 atoms): 1,164 to 2,490 s each on 16 vCPUs (AMD EPYC)."]}